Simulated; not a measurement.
{"formula": "Zr2TiSe6", "space_group": "C2/m", "property": "electronic permittivity and Born charges", "method": {"name": "HSE06 perturbation theory, with the ions held, on the structure from r²SCAN+rVV10", "program": "dft", "known_error": "In our tests of HSE06 on 19 crystals without moments, the electronic permittivity was typically 2% from the measured one, and at worst 35% too low."}, "notes": ["The structure's stability wasn't tested in HSE06."], "caution": "Some of these results are doubtful; see the notes after them.", "values": {"electronic_permittivity": null, "refractive_index": null, "principal_refractive_indices": null, "birefringence": null, "reflectance_below_the_gap": null, "electronic_polarisability_Å3_per_formula_unit": null, "electronic_permittivity_tensor": null, "born_charges_e": null}, "structure": {"cell": {"a": 13.891, "b": 3.715, "c": 8.901, "beta": 106.15}, "sites": [["Zr", "4i", 0.3341, 0, 0.6718], ["Ti", "2a", 0, 0, 0], ["Se", "4i", 0.0231, 0, 0.2966], ["Se", "4i", 0.3091, 0, 0.3594], ["Se", "4i", 0.3673, 0, 0.9812]], "relaxed_in": "r²SCAN+rVV10", "starting_structure": "a calculated one from the Alexandria database"}, "ground_state": {"method": "r²SCAN+rVV10", "program": "dft", "energy_above_hull_meV_per_atom": 16, "magnetic_order": "none"}, "notes_on_the_results": {"notes": ["The numbers that follow are only as calculated, and are too unsure to count as results. The response to a field didn't converge with the k-points of our usual mesh, and no finer one was run.", "Electronic permittivity ε∞, with the ions held: 12.24 along b, and from 6.31 to 12.14 in the plane of a and c, with a mean of 10.23. Well below the gap and above the vibrations, the mean gives a refractive index of 3.199, and the birefringence is 0.986. Light that passes straight through the layers has indices of 3.484 and 3.499, which differ by 0.014.", "Born charges in e, as means over directions: Zr +5.66 (principal values +1.91, +7.16 and +7.91), Ti +5.57 (principal values +1.83, +6.70 and +8.17), Se1 −2.73 (principal values −3.84, −3.44 and −0.92), Se2 −2.91 (principal values −3.98, −3.67 and −1.08), Se3 −2.80 (principal values −4.13, −3.42 and −0.84).", "Where the gap without exact exchange is narrow or closed, as it is here, HSE06's electronic permittivity can be far off.", "The remaining notes are on the crystal's structure and ground state.", "In r²SCAN+rVV10, a gap as narrow as this crystal's is often half the real one, or less."]}, "run_times": {"this_property": ["HSE06 single point (9 atoms, 36 k-points): 17 s on 16 vCPUs (AMD EPYC).", "HSE06 DFPT permittivity and Born charges with their ground state (9 atoms, 36 k-points): 17 min on 16 vCPUs (AMD EPYC).", "Together these used 4.7 vCPU-hours."]}}